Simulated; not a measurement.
{"formula": "CsKNaBi", "space_group": "P-3m1", "property": "spin–orbit splittings at the band edges", "method": {"name": "r²SCAN with spin–orbit coupling", "program": "dft", "known_error": "In our tests on 11 semiconductors with no atom heavier than tellurium, r²SCAN's split-off energies were typically 5% under the measured ones (in Carrier and Wei, arXiv:cond-mat/0403409), while its gaps are usually too narrow, and its spin splittings have had only one test against measurement (Sakano et al., arXiv:1205.3005)."}, "notes": ["The bands, and so the gap, were made self-consistent with spin–orbit coupling, with no atom moved.", "The crystal has an inversion, which with time reversal keeps every level twofold, so no band's spins are split.", "The remaining notes are on the crystal's structure and ground state.", "Without spin–orbit coupling, the gap in r²SCAN+rVV10 of a compound of Pb, Bi or Po can be far wider than the real one, as it is in PbTe and Bi₂Te₃.", "With spin–orbit coupling a gap in r²SCAN+rVV10 is usually too narrow, so it needn't be nearer the real one than the gap without."], "caution": "Some of these results are doubtful; see the notes after them.", "structure": {"cell": {"a": 5.764, "c": 11.834}, "sites": [["Cs", "2d", "1/3", "2/3", 0.0909], ["K", "2d", "1/3", "2/3", 0.4189], ["Na", "2c", 0, 0, 0.2794], ["Bi", "2d", "1/3", "2/3", 0.7315]], "relaxed_in": "r²SCAN+rVV10", "starting_structure": "a calculated one from the Open Quantum Materials Database"}, "values": {"r²SCAN_gap_without_the_coupling_eV": 0.5, "r²SCAN_gap_with_the_coupling_eV": 0.07, "valence_top_at": "Γ", "conduction_bottom_at": "Γ", "valence_spin_splitting_meV": 0, "valence_spin_splitting_coefficient_α_eV_Å": 0, "conduction_spin_splitting_meV": 0, "conduction_spin_splitting_coefficient_α_eV_Å": 0}, "ground_state": {"method": "r²SCAN+rVV10", "program": "dft", "energy_above_hull_meV_per_atom": 9, "magnetic_order": "none"}, "notes_on_the_results": {"notes": ["In so narrow a gap the coupling may have inverted the bands, which this calculation doesn't check.", "Without the coupling, neither edge is a threefold level that lies clear of the other bands, so no split-off energy is given."]}, "run_times": {"this_property": ["r²SCAN single point, 2 runs (8 atoms): 8 s (36 k-points) and 22 s (196 k-points) on 4 vCPUs (Intel Xeon).", "r²SCAN single point with band energies, 2 runs (8 atoms, 72 k-points): 12 s (bands at 3 k-points) and 41 s (bands at 68 k-points) on 4 vCPUs (Intel Xeon).", "r²SCAN+SOC single point with band energies (8 atoms, 75 k-points, with a search for the band edges over many further k-points): 19 s on 16 vCPUs (Intel Xeon).", "Together these used 11 vCPU-minutes."]}}